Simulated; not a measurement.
{"formula": "ZrSe2S", "space_group": "P2_1/m", "property": "effective masses", "method": {"name": "r²SCAN+rVV10 without spin–orbit coupling or phonons, as the bare bands' conductivity masses, averaged over each edge's carriers at 300 K", "program": "The DFT code and BoltzTraP2 26.3.1", "known_error": "In our tests against HSE06 with spin–orbit coupling, r²SCAN's mean masses were 8% off for the electrons of 12 semiconductors and 13% off for the holes of nine, which were mostly too light."}, "notes": ["The layers lie in the ab plane.", "A carrier's mass is the harmonic mean over directions.", "The distance to the next band is the least at one k-point, among the states within 0.1 eV of the edge.", "Coordinates of k are in the reciprocal axes of the conventional cell."], "caution": "The crystal's structure or ground state is in some doubt; see the notes after the results.", "structure": {"cell": {"a": 5.288, "b": 3.709, "c": 9.36, "beta": 97.61}, "sites": [["Zr", "2e", 0.2167, 0.25, 0.3536], ["Se", "2e", 0.0512, 0.25, 0.8226], ["Se", "2e", 0.6108, 0.25, 0.8305], ["S", "2e", 0.7375, 0.25, 0.4497]], "relaxed_in": "r²SCAN+rVV10", "starting_structure": "a calculated one from the Open Quantum Materials Database"}, "values": {"electron_mass_mₑ": 0.33, "electron_masses_by_direction_mₑ": {"at 3° from a": 0.12, "at 3° from the normal to the ab plane": 3.6, "along b": 4.8}, "electron_mass_within_layers_mₑ": 0.23, "electron_density_of_states_mass_mₑ": 1.2, "effective_density_of_conduction_states_at_300_K_per_cm3": 3.1e+19, "conduction_bottom_at": "zone-boundary point k = (0.5, 0, 0)", "distance_to_the_next_conduction_band_eV": 0.14, "hole_mass_mₑ": 1.4, "hole_masses_by_direction_mₑ": {"along b": 0.53, "at 5° from the normal to the bc plane": 5.1, "at 5° from c": 10}, "hole_mass_within_layers_mₑ": 0.97, "hole_density_of_states_mass_mₑ": 3.8, "effective_density_of_valence_states_at_300_K_per_cm3": 1.9e+20, "valence_top_at": "near k = (0.06, 0, 0.19)", "distance_to_the_next_valence_band_eV": 0.01}, "ground_state": {"method": "r²SCAN+rVV10", "program": "dft", "energy_above_hull_meV_per_atom": 0, "magnetic_order": "none"}, "notes_on_the_results": {"notes": ["The remaining notes are on the crystal's structure and ground state.", "At its size, the gap in r²SCAN+rVV10 is typically 20 to 40% too narrow, by our tests, and can be under half the real one."]}, "run_times": {"this_property": ["r²SCAN+rVV10 single point with band energies, 2 runs (8 atoms, 48 k-points): 6 s (bands at 1 k-point) and 15 s (bands at 90 k-points) on 4 vCPUs (AMD EPYC).", "r²SCAN+rVV10 single point with band energies, 4 runs (8 atoms, 48 k-points): from 8 s (bands at 261 k-points) to 11 s (bands at 320 k-points) on 16 vCPUs (AMD EPYC), summing to 40 s.", "BoltzTraP2, band interpolation and Boltzmann transport (8 atoms, 7 bands, 601 irreducible k-points): 10 s on 4 vCPUs (AMD EPYC).", "Together these used 13 vCPU-minutes."]}}